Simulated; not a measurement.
{"reaction": "GaH3 → GaH + H2", "what": "Reductive elimination of H–H from gallium trihydride, in the gas", "about": "Each species is calculated as one uncharged molecule in vacuum, in its lowest form found, whatever its form in a real solid, liquid or vapour. Molecules are chosen to fill series, and some have never been made.", "series": ["Reductive elimination of H–H from MH3, in the gas", "Reductive elimination of H–X from GaH2X, in the gas"], "method": {"program": "The DFT code, in Gaussian basis sets, with all electrons and scalar relativity (X2C).", "structures": "Shapes, conformers and spins were searched with the learned potential OrbMol-v2. The lowest few of each spin were then relaxed in PBE0-D3(BJ), which also gave the harmonic vibrations. That used x2c-TZVPPall on C and H, and the energies' basis on other atoms.", "energies": "Single points on those structures, each with a search for lower electronic states, in x2c-TZVPPall (quadruple zeta from K on) with added diffuse functions, and with no counterpoise correction. Open shells are unrestricted, and so is a singlet where that lowers it. Each species has the spin that is lowest in ωB97M-V, which is the main method. ωB97M(2) is a double hybrid.", "CCSD(T)": "On restricted Hartree–Fock orbitals, in x2c-TZVPPall, plus MP2's change on going to x2c-QZVPPall with added diffuse functions. Hf to Hg instead have cc-pwCVTZ-PP and cc-pwCVQZ-PP, with core potentials. The valence is correlated, with any shells just under it, and the rest is frozen. It isn't extrapolated to a complete basis.", "thermal_terms": "An ideal gas at 1 bar, of rigid rotors with PBE0-D3(BJ)'s unscaled harmonic vibrations. The entropy of modes under about 100 cm⁻¹ is damped by Grimme's formula. Only one conformer counts, so entropies and free energies of floppy molecules are rough. All the methods share these terms, and the spin–orbit shift.", "charges_and_bond_orders": "Intrinsic charges and spin populations come from the DFT code's own form of intrinsic atomic orbitals, and bond orders are Wiberg–Mayer indices in similar orbitals.", "spin_orbit_coupling": "Only degenerate radicals' first-order lowering is counted, from their PBE0 orbitals, or for a free atom from the DFT code's built-in PBE atom."}, "check_against_measurements": "This reaction counts as unchecked, as the check had too few cases like it. On 16 measured enthalpies of reductive elimination (of H2, CH4, SiH4 or a halogen, mostly from groups 13 and 14), ωB97M-V is off by a mean of 11 kJ/mol (3.7%), and passes the marks that were set beforehand.", "check_of_the_search": "Of 139 random reactions that were searched again, with 2.5 times the effort and other random starts, 0 of 263 species and 2 of 32 saddles came out over 4 kJ/mol lower. The largest fall in a barrier was 41 kJ/mol (13%). The reaction enthalpies moved by a mean of 0.1 kJ/mol (0.04%). That leaves out 1 whose repeat hadn't ended.", "products_less_reactants": {"enthalpy_at_298_K_kJ_per_mol": {"ωB97M-V": 69.0, "PBE0-D3(BJ)": 77.3, "r²SCAN-D4": 84.5, "ωB97M(2)": 74.2, "CCSD(T)": 64.3}, "agreement": "The 5 values agree on its sign. They span 20 kJ/mol, or 29% of ωB97M-V's.", "its_parts_kJ_per_mol": {"ωB97M-V electronic energy": 75.8, "spin–orbit shift": 0.0, "PBE0-D3(BJ) zero-point energy": -13.5, "heating to 298 K": 6.7}, "PBE0-D3(BJ)_entropy_at_298_K_J_per_mol_K": 112, "ωB97M-V_Gibbs_energy_at_1_bar_kJ_per_mol": {"298 K": 36, "500 K": 12, "700 K": -12}, "D3(BJ)_dispersion's_part_of_PBE0's_value_kJ_per_mol": 1.3}, "barrier": {"path": "One step, in the reactant's spin, in which a hydrogen moves from the centre to the ligand, which leaves. No other mechanism was searched, and one may be faster.", "search": "It's the lowest found in 16 tries with the learned potential OrbMol-v2, refined in PBE0-D3(BJ). It was followed downhill to both sides in PBE0-D3(BJ) too.", "check_against_measurements": "This reaction counts as unchecked, as the check had too few cases like it. A check on 9 measured activation energies (of β-hydride elimination from alkyls of B, Al and Ga, and of the decay of SiH4, Si2H6 and GeH4) missed its marks, as only 5 gave a saddle in PBE0. With ωB97M-V added for such saddles, 9 of the same cases give one, and ωB97M-V is off by a mean of 10 kJ/mol (6.3%), and most on Si2H6, whose saddle lies under its products. Its changes between like molecules are 83% off, and too few are clear for a verdict.", "from_the_separate_reactants_to_the_saddle_without_tunnelling": {"enthalpy_at_298_K_kJ_per_mol": {"ωB97M-V": 239.9, "PBE0-D3(BJ)": 225.8, "r²SCAN-D4": 217.4, "ωB97M(2)": 248.2, "CCSD(T)": 229.8}, "agreement": "The 5 values agree on its sign. They span 31 kJ/mol, or 13% of ωB97M-V's.", "its_parts_kJ_per_mol": {"ωB97M-V electronic energy": 249.4, "spin–orbit shift": 0.0, "PBE0-D3(BJ) zero-point energy": -9.8, "heating to 298 K": 0.2}, "PBE0-D3(BJ)_entropy_at_298_K_J_per_mol_K": 17, "ωB97M-V_Gibbs_energy_at_1_bar_kJ_per_mol": {"298 K": 235, "500 K": 232, "700 K": 228}, "D3(BJ)_dispersion's_part_of_PBE0's_value_kJ_per_mol": -0.1}, "saddle_in_PBE0-D3(BJ)": {"imaginary_wavenumber_cm⁻¹": 1206, "breaking": [{"bond": "Ga–H", "length_Å": 1.543, "order": 0.81}, {"bond": "Ga–H", "length_Å": 1.804, "order": 0.84}], "forming": [{"bond": "H–H", "length_Å": 1.469, "order": 0.13}], "moving_hydrogen's_intrinsic_charge_e": 0.01, "centre's_intrinsic_charge_e": 0.13, "atoms_Å": "Ga 0.000 0.000 0.000; H 0.403 1.177 -1.305; H 1.325 0.754 -0.243; H -1.360 -0.031 -0.715"}}, "rates": {"method": "Transition-state theory for this one path, with no tunnelling or recrossing. It's capped where the step or its reverse would outrun the collisions of hard spheres 5 Å across. It's the forward rate alone, in the high-pressure limit, so a small molecule at a reactor's pressure can be far slower, and a surface far faster. The rates aren't checked against measurements, and an error of 10 kJ/mol changes one 8-fold at 300 °C. The methods share their entropies, whose error can be tenfold too, and isn't in the spread.", "200 °C": {"log10_of_the_rate_per_s": {"ωB97M-V": -12.6, "PBE0-D3(BJ)": -11.1, "r²SCAN-D4": -10.1, "ωB97M(2)": -13.5, "CCSD(T)": -11.5}, "spread_across_methods_in_powers_of_ten": 3.4, "in_ωB97M-V": {"set_by": "the saddle", "ΔH_kJ_per_mol": 240, "log10_of_the_prefactor_of_exp(−ΔH/RT)_per_s": 13.8}}, "300 °C": {"log10_of_the_rate_per_s": {"ωB97M-V": -7.9, "PBE0-D3(BJ)": -6.6, "r²SCAN-D4": -5.9, "ωB97M(2)": -8.7, "CCSD(T)": -7.0}, "spread_across_methods_in_powers_of_ten": 2.8, "in_ωB97M-V": {"set_by": "the saddle", "ΔH_kJ_per_mol": 239, "log10_of_the_prefactor_of_exp(−ΔH/RT)_per_s": 13.9}}, "400 °C": {"log10_of_the_rate_per_s": {"ωB97M-V": -4.6, "PBE0-D3(BJ)": -3.5, "r²SCAN-D4": -2.9, "ωB97M(2)": -5.3, "CCSD(T)": -3.8}, "spread_across_methods_in_powers_of_ten": 2.4, "in_ωB97M-V": {"set_by": "the saddle", "ΔH_kJ_per_mol": 239, "log10_of_the_prefactor_of_exp(−ΔH/RT)_per_s": 13.9}}}, "species": [{"species": "GaH3", "name": "gallium trihydride", "formula": "H3Ga", "spin": "singlet", "starts_relaxed": {"by the learned potential": 16, "by DFT, until clearly higher": 3}, "in_PBE0-D3(BJ)": {"bonds_to_the_centre": [{"ligand": "H", "count": 3, "distances_Å": {"Ga–H": 1.554}, "bond_order": 0.95, "relaxed_force_constant_N_per_m": 228, "ligand's_intrinsic_charge_e": -0.16}], "angles_degrees": {"H–Ga–H": [120]}, "centre's_charge_e": {"intrinsic": 0.47, "Bader": 1.18}, "dipole_moment_D": 0.0, "highest_filled_level_eV": -8.59, "orbital_gap_eV": 6.77, "zero_point_energy_kJ_per_mol": 49.2, "entropy_at_298_K_J_per_mol_K": 218, "strongest_harmonic_infrared_bands_[cm⁻¹,km/mol]": [[732, 157], [766, 275], [1989, 496]], "atoms_Å": "Ga 0.000 0.000 0.000; H 0.301 0.939 -1.200; H 1.107 -0.299 1.048; H -1.408 -0.639 0.152"}}, {"species": "GaH", "name": "gallium monohydride", "formula": "HGa", "spin": "singlet", "spins_tried": ["singlet", "triplet"], "starts_relaxed": {"by the learned potential": 14, "by DFT, until clearly higher": 2}, "in_PBE0-D3(BJ)": {"bonds_to_the_centre": [{"ligand": "H", "count": 1, "distances_Å": {"Ga–H": 1.674}, "bond_order": 0.96, "relaxed_force_constant_N_per_m": 145, "ligand's_intrinsic_charge_e": -0.2}], "centre's_charge_e": {"intrinsic": 0.2, "Bader": 0.51}, "dipole_moment_D": 0.47, "highest_filled_level_eV": -5.97, "orbital_gap_eV": 4.27, "zero_point_energy_kJ_per_mol": 9.4, "entropy_at_298_K_J_per_mol_K": 200, "strongest_harmonic_infrared_bands_[cm⁻¹,km/mol]": [[1572, 852]], "atoms_Å": "Ga 0.000 0.000 0.000; H -1.279 0.527 0.943"}}, {"species": "H2", "name": "hydrogen", "formula": "H2", "smiles": "[H][H]", "spin": "singlet"}], "run_times": ["search over shapes, conformers and spins, with the learned potential OrbMol-v2, 3 runs (2 to 4 atoms): 10 to 14 s each on 4 vCPUs (AMD EPYC).", "PBE0-D3(BJ) relaxations and vibrations, in the DFT code, 3 runs (2 to 4 atoms): 3 to 41 s each on 4 vCPUs (AMD EPYC).", "single points in four functionals, with PBE0's charges and bond orders, in the DFT code, 4 runs (2 to 4 atoms): 10 to 27 s each on 4 vCPUs (AMD EPYC).", "CCSD(T) in a triple-zeta basis, and MP2 in a quadruple-zeta one, in the DFT code, 4 runs (2 to 4 atoms): 3 to 9 s each on 4 vCPUs (AMD EPYC).", "search for the saddle point, with the learned potential OrbMol-v2 (4 atoms): 43 s on 4 vCPUs (Intel Xeon).", "PBE0-D3(BJ) saddle search and vibrations, in the DFT code (4 atoms): 49 s on 4 vCPUs (AMD EPYC)."]}